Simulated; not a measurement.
{"fragment": "SiHI2", "formula": "SiHI2", "covered_by": "CO*, 4 in the cell, or 3.4 a nm²", "face": "CoSi(100)", "about": "Part of a network of reactions for the thermal atomic layer deposition of CoSi on itself. The slab was cut from the crystal at rev-vdW-DF2's lattice (a = 4.419 Å), and is 7.5 Å thick, with its lowest 50% of atoms held and Co and Si outermost. In rev-vdW-DF2 it had the lowest surface energy, by only 1 to 3%, of 29 endings of 6 low-index faces that aren't polar, each in its smallest cell, at chemical potentials midway between those of the film's equilibria with its two neighbouring solids. In rev-vdW-DF2's tests of this slab with Cl, CO and an adatom, a finer k-mesh than the energies' moved an energy of adsorption by up to 0.008 eV (0.5%), a wider cell (where the site was the same) by 0.005 eV (0.3%), and more held layers by 0.01 eV (0.7%), where the percentages are of those energies' mean size. The clean slab has no moment in rev-vdW-DF2, but r²SCAN+rVV10 has a magnetic state that is 20 meV an atom lower, which isn't used.", "method": "Plane-wave PAW DFT in our DFT code. rev-vdW-DF2 made the structures and vibrations, from starts that learned potentials proposed, and r²SCAN+rVV10, optB88-vdW and RPBE are single points on those structures. optB88-vdW is close kin to rev-vdW-DF2, so their agreement shows little. RPBE has no dispersion, so it binds large fragments too weakly, to the slab and to each other. A star marks what is adsorbed. Energies are electronic, with no zero-point energy unless they say so. PET-MAD ran with D3 dispersion. The slab is Co48Si48, with its lowest 48 atoms held, in a cell of 1.17 nm² by 25 Å, with a dipole correction. Its k-mesh is 2×2 shifted for structures and 3×3 for energies, which are extrapolated from a Gaussian smearing of 0.2 eV. Each energy had a search for lower electronic states. rev-vdW-DF2's also tested for a magnet, and the other methods have spin only where it found one. In a bond or a structure the slab's atoms are marked (s) and the layer's (l), and z is from the slab's highest atom under the layer alone. Atoms count as bonded within 1.22 times the sum of their covalent radii plus 0.1 Å, and hollows of different stacking aren't told apart. Wavenumbers are with the slab held still, so by the reduced mass the stretch of a bond to one of its atoms is too low, by up to about half where that atom is much the lighter. The layer is held still too, so the stretch of a heavy atom's bond to one of its light atoms can be several times too low. The layer's copies are spectators, and whatever the equation names is added to them. Every structure has that same count, which stay whole on the slab but are arranged anew, and its energy is taken against the layer alone, as its own search arranged it, which needn't be the lowest way. What is added can squeeze the spectators into the rest of a small cell, which can cost more than on a wide face at this coverage. Only a metal atom that is added, bare or in a complex, may bond to spectators, and not if one of its ligands is their like. Any other bond to one counts as another species, and so as another step. Whether such a layer would form, or last at a process's temperature, isn't tested here.", "the_layer_alone_in_rev-vdW-DF2": {"copies_by_their_bonds": {"C to 1 Co": 4}}, "known_errors": ["Against 9 binding energies of H, O and small molecules on Ru, Rh and Ir, derived from measurements, the mean absolute error was 0.33 eV (29% of the mean size) in rev-vdW-DF2, 0.49 (43%) in r²SCAN+rVV10, 0.33 (29%) in optB88-vdW and 0.29 (25%) in RPBE. In rev-vdW-DF2, all of them were too strong. RPBE's error is mostly that of NH₃ and two alkanes, which it binds too weakly or not at all. In rev-vdW-DF2, 7 differences between them of over 0.2 eV (0.61 on average) were 25% off, and 100% had the right sign. So rev-vdW-DF2 missed our pass mark (0.2 eV and 25%, with differences under 50% off and 85% right in sign). Trends between faces are barely tested. No measured case had a halogen, a precursor or a large ligand, or was on Mo or a compound.", "That check is of clean faces. Among spectators only two values were checked, water's binding among O on Ru and CO's barrier to burning among O on Rh (with 0.44 of a layer, against the measured 0.5), and the mean absolute error was 0.18 eV (20% of the mean size) in rev-vdW-DF2, 0.33 (37%) in r²SCAN+rVV10, 0.18 (21%) in optB88-vdW and 0.27 (30%) in RPBE. These are too few for a pass.", "A lower arrangement may exist. A fragment that is no step's reactant has seldom had such a start.", "Of 161 random states and tops on covered faces, a search twice as long from another seed found one lower by over 0.1 eV for 29 (18%), by 1.12 eV at most, and only a higher one for 25. It found one for 1 of the 2 that had none.", "In 14 random cases with no spin in the narrower cells, VASP's r²SCAN+rVV10 gave the saddles' heights over their two ends within 0.008 eV of this program's on average (1.0% of their mean size), and 0.04 eV at worst."], "search": "The learned potential PET-MAD relaxed 68 starts, and then 32 changes to the lowest. Some were set aside, as it broke up (12 starts); it bonded to a spectator (2 starts). Another learned potential relaxed the lowest again. DFT relaxed 4 of the proposed structures.", "reaction": "2 HI(g) + SiH4(g) → SiHI2* + 2.5 H2(g)", "its_energy_eV": {"covered": {"rev-vdW-DF2": -3.49, "r²SCAN+rVV10": -3.77, "optB88-vdW": -3.46, "RPBE": -2.25, "range": "1.52 eV, 47% of their mean size (0.31 eV without RPBE)", "signs": "agree"}, "clean": {"rev-vdW-DF2": -3.84, "r²SCAN+rVV10": -4.13, "optB88-vdW": -3.66, "RPBE": -2.48}}, "rise_from_the_clean_face_eV": {"rev-vdW-DF2": 0.36, "r²SCAN+rVV10": 0.36, "optB88-vdW": 0.21, "RPBE": 0.23, "range": "0.15 eV, 52% of their mean size (0.15 eV without RPBE)", "signs": "agree"}, "in_rev-vdW-DF2": {"bonded": "Si to 1 Co and 1 Si; H to 1 Co; I to 1 Co", "bonded_on_the_clean_face": "I to 1 Co and 1 Si; Si to 2 Co and 3 Si; H to 1 Co; I to 1 Co", "bonds_to_the_slab_Å": {"Si2–Co(s)": [2.23], "Si2–Si(s)": [2.32], "H3–Co(s)": [1.53], "I4–Co(s)": [2.59]}, "own_bonds_Å": {"I1–Si2": 2.47, "Si2–H3": 1.83, "Si2–I4": 2.65}, "bader_charge_e": -0.06, "bader_charges_e": {"I1": -0.41, "Si2": 0.88, "H3": -0.27, "I4": -0.25}, "work_function_eV": {"the_layer_alone": 5.53, "with_it": 5.36}, "wavenumbers_cm-1": "33 34 46 75 103 110 231 286 385 427 679 1817", "to_the_nearest_spectators_Å": ["I1–O(l) 3.69", "I4–C(l) 4.43", "I4–C(l) 4.64"], "structure_Å": "I1 0.00 0.00 4.00; Si2 -0.96 -0.45 1.77; H3 -0.80 1.35 1.43; I4 -3.22 -1.69 2.38; Si(s) 0.18 -1.43 0.01; Co(s) -0.96 0.89 -0.02; Co(s) -3.95 -2.28 -0.02; O(l) 2.66 -2.29 2.88; C(l) -0.70 -5.28 1.74; C(l) -6.98 0.94 1.75"}, "run_times": ["a search for a fragment's layers with the learned potential PET-MAD (132 atoms): 5,881 s on 16 vCPUs (AMD EPYC).", "anneals by molecular dynamics, and relaxations with a learned potential, and not DFT (104 atoms): 109 s on one shared H100.", "relaxations with a learned potential, and not DFT, 2 runs (104 to 108 atoms): 1 s each on one shared H100.", "rev-vdW-DF2 relaxation of a slab in our DFT code, 9 runs (104 to 108 atoms): 105 to 282 s each on 16 vCPUs (AMD EPYC, Intel Xeon).", "rev-vdW-DF2 single point on a slab in our DFT code, with a search for lower electronic states, 4 runs (104 to 108 atoms): 33 to 728 s each on 16 vCPUs (AMD EPYC).", "a search for a fragment's poses with the learned potential PET-MAD (100 atoms): 1,032 s on 16 vCPUs (AMD EPYC).", "a search for a fragment's poses among spectators with the learned potential PET-MAD (108 atoms): 1,034 s on 16 vCPUs (Intel Xeon).", "r²SCAN+rVV10 single point on a slab in our DFT code, with a search for lower electronic states, 2 runs (104 to 108 atoms): 170 to 232 s each on 16 vCPUs (AMD EPYC).", "optB88-vdW single point on a slab in our DFT code, with a search for lower electronic states, 2 runs (104 to 108 atoms): 67 to 113 s each on 16 vCPUs (AMD EPYC).", "RPBE single point on a slab in our DFT code, with a search for lower electronic states, 2 runs (104 to 108 atoms): 71 to 80 s each on 16 vCPUs (AMD EPYC, Intel Xeon).", "rev-vdW-DF2 force constants of an adsorbate by finite differences in our DFT code (108 atoms): 499 s on 16 vCPUs (AMD EPYC)."]}